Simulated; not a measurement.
{"formula": "MgFe4(PO4)4", "space_group": "P-1", "property": "altermagnetism and spin splitting", "method": {"name": "r²SCAN+U (U = 2.5 eV on Fe)", "program": "dft", "known_error": "Its classing of a given order agreed with a second analysis for all 137 antiferromagnets in our tests, so it is as sure as the calculated order and structure."}, "notes": ["The remaining notes are on the crystal's structure and ground state.", "In our tests on oxides, the gap in r²SCAN with a U missed measured ones by 0.5 eV on average, and was about as often too wide as too narrow.", "r²SCAN+U can choose the wrong magnetic order, or give one to a crystal that really has none."], "values": {"is_altermagnet": false, "largest_spin_moment_within_a_sphere_μB": 3.87}, "structure": {"cell": {"a": 5.285, "b": 7.74, "c": 8.659, "alpha": 85.93, "beta": 86.26, "gamma": 73.47}, "sites": [["Mg", "1a", 0, 0, 0], ["Fe", "2i", 0.0452, 0.2072, 0.4769], ["Fe", "2i", 0.4321, 0.3118, 0.9763], ["P", "2i", 0.1055, 0.695, 0.1832], ["P", "2i", 0.3622, 0.8115, 0.6885], ["O", "2i", -0.0095, 0.3475, 0.6522], ["O", "2i", 0.127, 0.2375, 0.9278], ["O", "2i", 0.1889, 0.969, 0.5851], ["O", "2i", 0.2341, 0.8516, 0.1713], ["O", "2i", 0.2448, 0.6592, 0.6512], ["O", "2i", 0.3145, 0.5329, 0.1169], ["O", "2i", 0.3172, 0.8531, 0.86], ["O", "2i", 0.3456, 0.2246, 0.3574]], "relaxed_in": "r²SCAN+U (U = 2.5 eV on Fe)", "starting_structure": "a calculated one from the Alexandria database"}, "ground_state": {"method": "r²SCAN+U", "program": "dft", "energy_above_hull_meV_per_atom": 85, "magnetic_order": "antiferromagnetic"}, "notes_on_the_results": {"notes": ["In the calculated order, spins are parallel out to 3.25 Å, and opposed in all of the Fe1–Fe1 pairs at 3.37 Å and in none at 4.46 Å. An element's sites are numbered as they come in the structure. The real crystal's pattern can be another.", "It isn't an altermagnet, since a translation takes one spin's atoms to the other's, which makes the two spins' bands the same at every k-point. None of the orders that were searched is one."]}}